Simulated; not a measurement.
{"formula": "C2H6KO10P2V2", "space_group": "P-1", "property": "relaxed structure and formation energy", "method": {"name": "r²SCAN+U+rVV10 (U = 1 eV on V)", "program": "dft", "known_error": "On molecular and organic crystals with hydrogen in our tests, none with a Hubbard U, it put 14 formation energies 0.1 eV per atom below their measured enthalpies, and made volumes 5% too small, on average. Its competing phases and elements may have used any of our builds. Put on one zero, their energies agreed within 0.13 meV per atom in nine of ten, but about one magnetic run in fifty ended in another state."}, "notes": ["The hull is built from a list of measured and predicted phases of these elements, in the same method. Most of those were relaxed by a learned potential and then loosely by DFT, which in a few left the potential's cell as it was.", "The energies of the metals with a U, and of O₂, F₂ and Cl₂, each have a shift that is fitted to measured formation enthalpies.", "The formation energy leaves out zero-point energy, which matters with so much hydrogen.", "An organic compound can lie far above the hull and still keep, since its bonds change only over high barriers.", "The groups are judged by their atoms' distances, and leave out bonds to metals.", "A label such as V1 counts that element's sites, in the structure's order.", "Our list of phases has no other structure of this formula, so none was compared.", "In our tests on six oxides and oxyhalides of Ti or V with one d electron, the gap in r²SCAN with a U was 0.1 to 0.7 eV too narrow in three, but about 0.8 too wide in the three whose measured gaps are only 0.1 to 0.2 eV.", "r²SCAN+U+rVV10 can choose the wrong magnetic order, or give one to a crystal that really has none.", "A U can give moments to a compound with one d electron that really has none, as it does the metal SrVO₃, and VO₂, whose ions really pair."], "caution": "Some of these results are doubtful; see the notes after them.", "structure": {"cell": {"a": 7.287, "b": 7.936, "c": 9.932, "alpha": 73.68, "beta": 69.79, "gamma": 79.89}, "sites": [["K", "2i", 0.1742, 0.1834, 0.3634], ["V", "2i", 0.1966, 0.7325, 0.2491], ["V", "2i", 0.2468, 0.9853, 0.7315], ["H", "2i", 0.1345, 0.5201, 0.8389], ["H", "2i", 0.2171, 0.4497, 0.9939], ["H", "2i", 0.2765, 0.4951, 0.5739], ["H", "2i", 0.4434, 0.5264, 0.6576], ["H", "2i", 0.4326, 0.1635, 0.9144], ["H", "2i", 0.4538, 0.824, 0.9709], ["C", "2i", 0.0923, 0.4522, 0.956], ["C", "2i", 0.4165, 0.5465, 0.5522], ["P", "2i", 0.0454, 0.2323, 0.9704], ["P", "2i", 0.3976, 0.7797, 0.4769], ["O", "2i", 0.0191, 0.177, 0.6641], ["O", "2i", 0.0009, 0.8681, 0.8678], ["O", "2i", 0.1386, 0.7445, 0.0767], ["O", "2i", 0.204, 0.5251, 0.3251], ["O", "2i", 0.2226, 0.147, 0.8678], ["O", "2i", 0.2263, 0.8647, 0.5856], ["O", "2i", 0.3491, 0.8195, 0.3311], ["O", "2i", 0.4045, 0.1542, 0.5559], ["O", "2i", 0.4177, 0.8552, 0.7858], ["O", "2i", 0.4569, 0.7946, 0.0726]], "relaxed_in": "r²SCAN+U+rVV10 (U = 1 eV on V)", "before_relaxation": {"source": "a measured one from the Crystallography Open Database", "space_group": "P-1", "cell": {"a": 7.381, "b": 7.998, "c": 10.064, "alpha": 75.7, "beta": 69.18, "gamma": 80.77}, "sites": [["K", "2i", 0.1668, 0.1789, 0.3677], ["V", "2i", 0.1978, 0.7313, 0.2459], ["V", "2i", 0.2506, 0.9836, 0.7323], ["H", "2i", 0.1351, 0.5051, 0.8572], ["H", "2i", 0.1938, 0.4439, 0.9981], ["H", "2i", 0.2953, 0.5033, 0.5714], ["H", "2i", 0.4421, 0.5328, 0.6426], ["H", "2i", 0.4461, 0.1781, 0.9229], ["H", "2i", 0.4683, 0.8138, 0.9827], ["C", "2i", 0.0904, 0.4479, 0.9588], ["C", "2i", 0.4181, 0.5497, 0.5513], ["P", "2i", 0.0372, 0.2311, 0.9735], ["P", "2i", 0.4015, 0.7774, 0.4742], ["O", "2i", 0.0102, 0.1721, 0.6679], ["O", "2i", 0.0116, 0.8619, 0.8672], ["O", "2i", 0.1442, 0.749, 0.0716], ["O", "2i", 0.1903, 0.5272, 0.3154], ["O", "2i", 0.2139, 0.1442, 0.8719], ["O", "2i", 0.2333, 0.866, 0.5822], ["O", "2i", 0.353, 0.8052, 0.3338], ["O", "2i", 0.4011, 0.1565, 0.5623], ["O", "2i", 0.4238, 0.8607, 0.7772], ["O", "2i", 0.4598, 0.794, 0.0744]]}}, "values": {"formation_energy_eV_per_atom": -1.647, "energy_above_hull_meV_per_atom": 135, "band_gap_eV": 1.97, "gap_is_direct": true, "least_direct_gap_eV": 1.97, "density_g_per_cm3": 2.53, "volume_Å3_per_atom": 11.2, "magnetic_order": "ferromagnetic", "kind_of_order_is_decided_in_this_method": false, "net_moment_μB_per_formula_unit": 1.0, "covalent_groups_of_non_metals_per_formula_unit": {"C2H4O6P2": 1, "H2O": 1}, "dimensions_of_bonding": 3, "is_polar": false, "nearest_neighbours_Å": {"H–O": 0.98, "H–C": 1.09, "P–O": 1.52, "V–O": 1.61, "K–O": 2.67}, "neighbours": {"K": "8 O at 2.67 to 3.13 Å [1 more O at 3.52 Å]", "V1": "5 O (2 at 1.61 to 1.66 and 3 at 1.87 to 2.11 Å, the nearest two 107° apart) [distorted VO₅ square pyramid]", "V2": "6 O (1 at 1.61 and 5 at 2.00 to 2.20 Å) [VO₆ octahedron, uneven bonds, angles 77 to 102°]", "H1, H2, H3 and H4": "1 C at 1.09 Å", "H5 and H6": "1 O at 0.98 Å, facing 1 O at 1.78 to 1.89 Å (O–H···O 165 to 171°)", "C1 and C2": "2 H at 1.09 Å (107 to 108° apart), 1 C at 1.53 Å and 1 P at 1.79 Å (C–C–P 110 to 111°)", "P1 and P2": "3 O at 1.52 to 1.54 Å and 1 C at 1.79 Å", "O1": "2 V at 1.66 and 2.20 Å (136° apart) and 1 K at 2.79 Å", "O2, O7 and O8": "1 P at 1.52 to 1.54 Å, 1 V at 1.89 to 2.03 Å (P–O–V 129 to 139°) and 1 K at 2.89 to 3.13 Å", "O3 and O5": "1 P at 1.53 Å and 1 V at 1.87 to 2.06 Å (P–O–V 132 to 137°)", "O4 and O9": "1 V at 1.61 Å and 1 K at 2.67 to 2.83 Å", "O6": "1 P at 1.54 Å, 1 V at 2.00 Å (P–O–V 126°) and 2 K at 2.86 and 2.92 Å", "O10": "2 H at 0.98 Å (115° apart) and 1 V at 2.11 Å"}, "shortest_distances_of_other_pairs_Å": {"K–P": 3.4, "V–V": 3.57, "K–V": 3.73, "K–K": 3.96}, "lowest_mixture_of_other_formulas": [{"formula": "K3V3(PO4)4·H2O", "space_group": "Pnna", "share_of_atoms": 0.42, "formation_energy_eV_per_atom": -2.443}, {"formula": "VPO4·H2O", "space_group": "C2/c", "share_of_atoms": 0.261, "formation_energy_eV_per_atom": -2.099, "structure_is_by_analogy": true}, {"formula": "CH4", "space_group": "I-43m", "share_of_atoms": 0.163, "formation_energy_eV_per_atom": -0.258, "structure_is_from": "the Materials Project"}, {"formula": "V(OH)3", "space_group": "R-3", "share_of_atoms": 0.101, "formation_energy_eV_per_atom": -1.631, "structure_is_by_analogy": true}, {"formula": "C", "share_of_atoms": 0.054}], "energy_above_that_mixture_meV_per_atom": 135}, "measured": ["Measured at 293 K: a = 7.381 Å, b = 7.998 Å, c = 10.064 Å, α = 75.70°, β = 69.18° and γ = 80.77° (Solid State Sciences 2, 127, 1998; COD 1519061). The relaxed volume is 3.9% smaller. In the measured cell, the relaxed fractional coordinates put every atom but H within 0.16 Å of its measured place, and every H within 0.22 Å. A measured place of H is often rough, above all where it was found with X-rays, which hardly see H and put it too near the atom that it is bonded to.", "Measured: volume 11.66 Å³/atom (293 K, diffraction)."], "notes_on_the_results": {"notes": ["DFT reaches this structure both by itself and after a learned potential has taken the relaxation's first steps. No distortion of lower symmetry was looked for, except any that an order of spins or orbitals brings, so the crystal may be unstable against one.", "Another state ties with parallel spins, which are shown by convention.", "The lowest orders that were compared lie within 1 meV per magnetic atom of each other, so in this method the crystal would order only below about 10 K, if at all, unless other pairs of spins couple more strongly.", "Through its 5 O, V1 shares corners with 1 V (V–O–V 136°) and 2 P. Through its 6 O, V2 shares corners with 1 V (V–O–V 136°) and 4 P. Through its 1 C and 3 O, each P shares corners with 3 V. That count leaves out K.", "The formation energy is relative to bcc K, V's fitted energy, H₂ molecules, graphite, black P (measured enthalpies usually start from red P or else from white P, which lies higher) and O₂'s fitted energy.", "The relaxed crystal is itself among the listed phases, and the Materials Project or the COD lists a sample in its space group.", "The magnetic order is undecided, since the lowest states are too close to rank with confidence.", "The gap depends on the order: in r²SCAN+U+rVV10 and on the same k-points, another state, with opposed spins and no net moment, has a gap that is 0.12 eV wider.", "Occupations of the d shells' natural orbitals, out of 1 for each spin, with U = 1 eV on V: V1, 0.39, 0.37, 0.31, 0.30, 0.25 in both spins; V2, majority 0.99, 0.37, 0.29, 0.28, 0.22 and minority 0.32, 0.22, 0.21 × 2, 0.07.", "The electrons with a U may settle in several states, and this is the lowest that a search found in this cell.", "The band gap is direct, at the zone-boundary point k = (0.5, 0, 0.5). Both edges of the gap belong to the majority spin. Here k is in the reciprocal axes of the conventional cell."]}, "run_times": {"relaxation_and_ground_state": ["The learned potential PET-OMat, first guess at the structure, which DFT may not use (46 atoms): 17 s on 4 vCPUs (Intel Xeon).", "r²SCAN+U+rVV10 single point, 29 runs: from 7 s (46 atoms, 12 k-points, light settings) to 90 s (92 atoms, 40 k-points, spin-polarised) on 16 vCPUs (AMD EPYC), summing to 9.8 min.", "r²SCAN+U+rVV10 search for the lowest filling of the orbitals, 3 runs (46 atoms, spin-polarised, light settings): from 22 s (8 k-points) to 49 s (6 k-points) on 16 vCPUs (AMD EPYC), summing to 1.9 min.", "r²SCAN+U+rVV10 relaxation, 2 runs (46 atoms, spin-polarised): 41 s (12 k-points, 11 steps) and 46 s (18 k-points, 9 steps) on 16 vCPUs (AMD EPYC).", "r²SCAN+U+rVV10 single point with band energies, 3 runs (46 atoms, 80 k-points, spin-polarised): from 56 s (bands at 15 k-points) to 1.7 min (bands at 108 k-points) on 16 vCPUs (AMD EPYC), summing to 3.7 min.", "Together these used 4.5 vCPU-hours."]}}